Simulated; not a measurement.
{"formula": "NaSr3IrO6", "space_group": "R-3c", "property": "magnetic ordering temperature, exchange couplings and magnons", "method": {"name": "r²SCAN fit to collinear orders' energies, with a classical Monte Carlo", "program": "The DFT code and UppASD 6.0.2", "known_error": "On insulators in our tests, it came within a quarter of the measured ordering temperature for 8 of 17, and was mostly too high."}, "notes": ["These values belong to the calculated collinear order, which may well not be the real one, and another order would have others.", "The couplings are from the energies of collinear orders, with the relaxed crystal held. 11 runs were made, in cells of up to 88 atoms. The k-meshes have 24 to 54 points. The order's distortion, which is averaged out of the structure, is left out of these runs too. It lowers the calculated order, so the model can understate that order's stability and its ordering temperature.", "The Curie–Weiss temperature is much rougher than an ordering temperature, and can have the wrong sign where couplings compete.", "With the same couplings, quantum spins S would have mean-field and Curie–Weiss temperatures (S + 1)/S times as large as these classical ones.", "The values leave out spin–orbit coupling.", "The remaining notes are on the crystal's structure and ground state.", "The magnetic orders were compared without spin–orbit coupling, which is strong on Ir, and can change which is lowest.", "r²SCAN can choose the wrong magnetic order, or give one to a crystal that really has none."], "caution": "Some of these results are doubtful; see the notes after them.", "structure": {"cell": {"a": 9.638, "c": 11.53}, "sites": [["Na", "6a", 0, 0, 0.25], ["Sr", "18e", 0.3581, 0, 0.25], ["Ir", "6b", 0, 0, 0], ["O", "36f", 0.0228, 0.1783, 0.3998]], "relaxed_in": "r²SCAN", "starting_structure": "a measured one from the Crystallography Open Database"}, "values": {"neel_temperature_K": null}, "measured": ["Measurements find no magnetic order (quoted by Bhowal and Dasgupta, arXiv:2108.04158, 2021)."], "ground_state": {"method": "r²SCAN", "program": "dft", "energy_above_hull_meV_per_atom": 0, "magnetic_order": "antiferromagnetic", "kind_of_order_is_decided_in_this_method": false}, "notes_on_the_results": {"notes": ["The fit is too poor for any of the figures below to be given as a value. Such a misfit comes from couplings of more than two spins, from orbitals that are filled differently in different orders, or from longer couplings than could be fitted.", "They are fitted to E = −Σ J e·e over pairs of unit vectors, so a positive J favours parallel spins. There are 3 couplings, out to 6.8 Å, which take in those of longer bonds. Of the couplings, 2 are too small to tell from none, and taken as none. The fit misses the energies by 15 meV per spin, where those energies span 87 meV per spin. The spins are Ir 2.0 μB, by the orders' net moments.", "The chief couplings in meV, each with the first atom's number of such neighbours and how their spins lie: Ir–Ir +9.7 (6 at 5.89 Å, 17% opposed).", "All of one atom's couplings add up to: Ir +38.7 meV. In such a sum each counts as positive where it favours this order. In the model, parallel spins lie 9.7 meV per spin below this order, with the structure held.", "Cooled in UppASD, the model ends in another collinear order, 9.7 meV per spin below this order. That gain is 33.3% of the cooled state's energy. In that state the Ir–Ir pairs at 5.89 Å that are opposed in this order have a mean cosine of +1.00. The gain is under twice what the fit misses its own energies by, so it doesn't show which state is really lower.", "In a classical Monte Carlo (UppASD) the cooled state orders at 161 K, against 224 K in mean field. That state isn't the collinear order that was calculated. The Curie–Weiss temperature is +224 K.", "The remaining notes are on the crystal's structure and ground state.", "In its magnetic order, a distortion strains the crystal by up to 1.0% and shifts atoms by up to 0.05 Å, which is averaged out in the structure that is given.", "The ground state's band edges weren't searched for again with spin–orbit coupling, so its gap with that may be too wide.", "Without a U, the gap in r²SCAN of a compound with moments on an open d shell can be several times too narrow.", "By the formula's charges, its Ir has four 5d electrons, and in an octahedron spin–orbit coupling usually leaves such an ion with no moment (J = 0). So the real crystal may well have no moments on Ir, and no order of them. In our tests K₂OsBr₆ and Ba₂YIrO₆ kept their moments even with the coupling, though both are really non-magnetic (Warzanowski et al., doi:10.1103/PhysRevB.108.125120, 2023; and Hammerath et al., arXiv:1707.06027, 2017)."]}, "run_times": {"this_property": ["r²SCAN single point, 10 runs (spin-polarised): from 10 s (22 atoms, 54 k-points) to 73 s (88 atoms, 24 k-points) on 16 vCPUs (AMD EPYC), summing to 5.6 min.", "r²SCAN single point (22 atoms, 54 k-points, spin-polarised): 27 s on 4 vCPUs (AMD EPYC).", "UppASD, classical Heisenberg Monte Carlo temperature scan with the model's ground state (8 spins and 24 couplings per cell, supercells of some thousands of spins): 27 s on 16 vCPUs (Intel Xeon).", "Together these used 98 vCPU-minutes."]}}